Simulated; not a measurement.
{"formula": "CaPd4ZnSn2", "space_group": "R-3m", "property": "orbital make-up of the electronic states", "method": {"name": "r²SCAN, with Löwdin's projections of the states", "program": "our DFT code", "known_error": "In our tests on 61 crystals, our DFT code and VASP agreed within 0.05 eV on a centre and 1 point on a share nine times in ten, but another choice of orbitals often changes a share by 10 to 60% of itself, and typically moves a centre by 0.1 eV, or by 0.3 for an early metal's d and 0.7 for a metal's p."}, "notes": ["Our DFT code projects the states on free atoms' orbitals, made orthogonal by Löwdin's method, and our own script averages over energy, so counts and shares are approximate.", "A shell's centre is the mean energy of the middle 80% of its filled states, over all its element's atoms, and its marks are the means around their 10% and 90% points. Its count includes its share of the bonds, so a formally empty shell has one too.", "In our tests against measurement (in arXiv:1505.05245 and arXiv:2007.11150), r²SCAN put the d states of Zn and Cd 1.6 to 3.2 eV too high.", "Energies are from the Fermi level, and states are counted down to −12 eV, or −17 for Zn 3d, Sn 5s and Sn 5p. A shell may have gaps between its marks, so its centre is a mean and needn't be a level. Weight in a distant band can pull a mark far out, and the centre too.", "Densities of states are of both spins, and are converged to about 5%, except beside narrow peaks and in dips. Those at the Fermi level are averaged over about 0.1 eV, so beside a steep edge they take in its tail.", "The rest of the states lies in shells that aren't named, such as most elements' outer s, or in no orbital, as between the atoms. Most metals' empty p shells aren't projected on, so their neighbours' counts and shares take in part of that weight.", "The empty d shell of Ca is projected on for the shares, and not for the counts.", "The d shell of Ca is wide enough to take in part of the neighbours' states, so its weight at the Fermi level can be too high.", "These states are calculated without spin–orbit coupling, which would split Sn 5p."], "values": {"filled_shells": {"Pd 4d": {"electrons_per_atom": 9.5, "centre_eV": -3.29, "lower_mark_eV": -4.9, "upper_mark_eV": -2.0}, "Zn 3d": {"electrons_per_atom": 10.0, "centre_eV": -7.55, "lower_mark_eV": -7.7, "upper_mark_eV": -6.9}, "Sn 5s": {"electrons_per_atom": 1.5, "centre_eV": -8.0, "lower_mark_eV": -9.4, "upper_mark_eV": -2.3}, "Sn 5p": {"electrons_per_atom": 3.1, "centre_eV": -3.34, "lower_mark_eV": -5.9, "upper_mark_eV": -0.6}}, "states_at_the_fermi_level_per_eV_per_atom": 0.37, "mean_states_per_eV_per_atom_in_ranges_from_the_fermi_level": {"−1.5 to 0 eV": 0.41, "−0.3 to 0 eV": 0.37, "0 to 0.3 eV": 0.38, "0 to 1.5 eV": 0.36}, "shares_at_the_fermi_level_percent": {"Sn 5p": 35, "Pd 4d": 32, "Ca 3d": 10, "Sn 5s": 5, "the rest": 18}, "states_at_the_fermi_level_per_eV_per_atom_of_its_element": {"Ca 3d": 0.3, "Pd 4d": 0.24, "Zn 3d": 0.008, "Sn 5s": 0.071, "Sn 5p": 0.53}}, "structure": {"cell": {"a": 4.532, "c": 24.696}, "sites": [["Ca", "3a", 0, 0, 0], ["Pd", "6c", 0, 0, 0.1327], ["Pd", "6c", 0, 0, 0.3993], ["Zn", "3b", 0, 0, 0.5], ["Sn", "6c", 0, 0, 0.2456]], "relaxed_in": "r²SCAN", "starting_structure": "a calculated one from the Alexandria database"}, "ground_state": {"method": "r²SCAN", "program": "our DFT code", "energy_above_hull_meV_per_atom": 61, "magnetic_order": "none"}, "notes_on_the_results": {"notes": ["Within 1.5 eV of the Fermi level the density of states, per eV and atom and averaged over about 0.1 eV, is highest (0.57) at −0.90 eV. Within 1.5 eV of the Fermi level it is lowest (0.30) at the upper end of that range."]}, "run_times": {"this_property": ["Our DFT code, r²SCAN single point with density of states, 2 runs (8 atoms, 9×9×9 k-mesh, 17×17×17 k-mesh for the density of states): 28 to 31 s each on 16 vCPUs (AMD EPYC).", "Of these, the runs added for the analysis of the shells (methods run: r²SCAN) used 7.5 vCPU-minutes.", "Of these, the runs added for the analysis of the Fermi level (methods run: r²SCAN) used 8.3 vCPU-minutes.", "A calculation may also rest on runs that weren't added for it."]}}